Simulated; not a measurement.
{"formula": "SrZn3", "space_group": "Pmmn", "property": "orbital make-up of the electronic states", "method": {"name": "r²SCAN, with Löwdin's projections of the states", "program": "our DFT code", "known_error": "In our tests on 61 crystals, our DFT code and VASP agreed within 0.05 eV on a centre and 1 point on a share nine times in ten, but another choice of orbitals often changes a share by 10 to 60% of itself, and typically moves a centre by 0.1 eV, or by 0.3 for an early metal's d and 0.7 for a metal's p."}, "notes": ["Our DFT code projects the states on free atoms' orbitals, made orthogonal by Löwdin's method, and our own script averages over energy, so counts and shares are approximate.", "A shell's centre is the mean energy of the middle 80% of its filled states, over all its element's atoms, and its marks are the means around their 10% and 90% points. Its count includes its share of the bonds, so a formally empty shell has one too.", "In our tests against measurement (in arXiv:1505.05245 and arXiv:2007.11150), r²SCAN put the d states of Zn and Cd 1.6 to 3.2 eV too high.", "Energies are from the Fermi level, and states are counted down to −17 eV. A shell may have gaps between its marks, so its centre is a mean and needn't be a level. Weight in a distant band can pull a mark far out, and the centre too.", "Densities of states are of both spins, and are converged to about 5%, except beside narrow peaks and in dips. Those at the Fermi level are averaged over about 0.1 eV, so beside a steep edge they take in its tail.", "The empty d shell of Sr is projected on for the shares, and not for the counts.", "The d shell of Sr is wide enough to take in part of the neighbours' states, so its weight at the Fermi level can be too high."], "caution": "Some of these results are doubtful; see the notes after them.", "structure": {"origin_choice": 2, "cell": {"a": 4.304, "b": 6.826, "c": 6.053}, "sites": [["Sr", "2a", 0.25, 0.25, 0.1075], ["Zn", "2b", 0.25, 0.75, 0.3409], ["Zn", "4e", 0.25, 0.0498, 0.6078]], "relaxed_in": "r²SCAN", "starting_structure": "a calculated one from the Alexandria database"}, "values": {"filled_shells": {"Zn 3d": {"electrons_per_atom": 10.0, "centre_eV": -7.57, "lower_mark_eV": -8.2, "upper_mark_eV": -7.1}}, "states_at_the_fermi_level_per_eV_per_atom": 0.4, "mean_states_per_eV_per_atom_in_ranges_from_the_fermi_level": {"−1.5 to 0 eV": 0.41, "−0.3 to 0 eV": 0.37, "0 to 0.3 eV": 0.47, "0 to 1.5 eV": 0.5}, "shares_at_the_fermi_level_percent": {"Sr 4d": 46, "Zn 3d": 1, "the rest": 52}, "states_at_the_fermi_level_per_eV_per_atom_of_its_element": {"Sr 4d": 0.74, "Zn 3d": 0.007}}, "ground_state": {"method": "r²SCAN", "program": "our DFT code", "energy_above_hull_meV_per_atom": 14, "magnetic_order": "none"}, "notes_on_the_results": {"notes": ["Within 1.5 eV of the Fermi level the density of states, per eV and atom and averaged over about 0.1 eV, is highest (0.60) at +0.50 eV. Within 1.5 eV of the Fermi level it is lowest (0.35) at the lower end of that range.", "The rest of the states lies in shells that aren't named, such as most elements' outer s, or in no orbital, as between the atoms. At the Fermi level it is so large that the named shells are a poor description. Most metals' empty p shells aren't projected on, so their neighbours' counts and shares take in part of that weight.", "The remaining notes are on the crystal's structure and ground state.", "Learned potentials relaxed some other structures of this formula and put them higher, and DFT didn't calculate them, so one may still be lower."]}, "run_times": {"this_property": ["Our DFT code, r²SCAN single point with density of states, 2 runs (8 atoms, 240 k-points, 1,650-point k-mesh for the density of states): 22 to 27 s each on 16 vCPUs (AMD EPYC).", "Of these, the runs added for the analysis of the shells (methods run: r²SCAN) used 5.9 vCPU-minutes.", "Of these, the runs added for the analysis of the Fermi level (methods run: r²SCAN) used 7.2 vCPU-minutes.", "A calculation may also rest on runs that weren't added for it."]}}